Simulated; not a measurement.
{"fragment": "SiCl2F", "formula": "SiCl2F", "face": "CsCl-type RuSi(110)", "about": "Part of a network of reactions for the thermal atomic layer deposition of RuSi on itself. The slab was cut from the crystal at rev-vdW-DF2's lattice (a = 2.931 Å), and is 6.3 Å thick, with its lowest 50% of atoms held and Ru and Si outermost. In rev-vdW-DF2 it had the lowest surface energy of 8 endings of 5 low-index faces that aren't polar, each in its smallest cell, at chemical potentials midway between those of the film's equilibria with its two neighbouring solids. In rev-vdW-DF2's tests of this slab with Cl, CO and an adatom, a finer k-mesh than the energies' moved an energy of adsorption by up to 0.03 eV (1.5%), a wider cell (where the site was the same) by 0.02 eV (1.1%), and more held layers by 0.04 eV (2.2%), where the percentages are of those energies' mean size. The film is taken to be this form of the crystal, though it may grow in another, or be amorphous.", "method": "Plane-wave PAW DFT. rev-vdW-DF2 made the structures and vibrations, from starts that learned potentials proposed, and r²SCAN+rVV10, optB88-vdW and RPBE are single points on those structures. optB88-vdW is close kin to rev-vdW-DF2, so their agreement shows little, and RPBE has no dispersion, so it binds large fragments too weakly. A star marks what is adsorbed. Each fragment is alone in its cell on a clean face, where a film that grows is crowded and rough. Energies are electronic, with no zero-point energy unless they say so. The slab is Ru32Si32, with its lowest 32 atoms held, in a cell of 0.97 nm² by 22.5 Å, with a dipole correction. Its k-mesh is 2×2 shifted for structures and 3×3 for energies, which are extrapolated from a Gaussian smearing of 0.2 eV. Each energy had a search for lower electronic states. rev-vdW-DF2's also tested for a magnet, and the other methods have spin only where it found one. Free molecules and solids were relaxed in rev-vdW-DF2 too, in cells and meshes of their own, and each method has one cutoff for them and the slab. Atoms count as bonded within 1.22 times the sum of their covalent radii plus 0.1 Å, and hollows of different stacking aren't told apart. Wavenumbers are with the slab held still, so by the reduced mass the stretch of a bond to one of its atoms is too low, by up to about half where that atom is much the lighter.", "search": "The learned potential PET-MAD relaxed 112 starts, which were made by docking it at random sites. It then tried 64 changes to the lowest. Another learned potential relaxed 144 more starts. DFT relaxed 5 of the proposed structures.", "known_errors": ["Against 9 binding energies of H, O and small molecules on Ru, Rh and Ir, derived from measurements, the mean absolute error was 0.33 eV (29% of the mean size) in rev-vdW-DF2, 0.49 (43%) in r²SCAN+rVV10, 0.33 (29%) in optB88-vdW and 0.29 (25%) in RPBE. In rev-vdW-DF2, all of them were too strong. RPBE's error is mostly that of NH₃ and two alkanes, which it binds too weakly or not at all. In rev-vdW-DF2, 7 differences between them of over 0.2 eV (0.61 on average) were 25% off, and 100% had the right sign. So rev-vdW-DF2 missed our pass mark (0.2 eV and 25%, with differences under 50% off and 85% right in sign). Trends between faces are barely tested. No measured case had a halogen, a precursor or a large ligand, or was on Mo or a compound.", "A random 75 early fragments were searched again, about three times as hard and from another seed. In rev-vdW-DF2 that found a state over 0.1 eV lower (3% of a mean formation energy) in 6 of them, by at most 0.8 eV. The larger ones among them had had about 50 to 65 starts on PET-MAD, where later ones have 112."], "formation_energy_eV": {"reaction": "HF(g) + SiH4(g) + 2 HCl(g) → SiCl2F* + 3.5 H2(g)", "rev-vdW-DF2": -4.26, "r²SCAN+rVV10": -4.51, "optB88-vdW": -4.35, "RPBE": -3.11, "range": "1.40 eV, 35% of their mean size (0.25 eV without RPBE)", "signs": "agree"}, "in_rev-vdW-DF2": {"bonded": "Si to 1 Ru; Cl to 1 Ru", "bonds_to_the_slab_Å": {"Si2–Ru(s)": [2.35], "Cl3–Ru(s)": [2.58]}, "own_bonds_Å": {"F1–Si2": 1.61, "Si2–Cl3": 2.21, "Si2–Cl4": 2.08}, "bader_charge_e": -0.12, "bader_charges_e": {"F1": -0.86, "Si2": 2.12, "Cl3": -0.65, "Cl4": -0.73}, "work_function_eV": {"clean": 5.14, "with_it": 5.58}, "d_band_centre_of_the_bonded_atoms_when_clean_eV": -1.33, "largest_move_of_a_slab_atom_Å": 0.11, "wavenumbers_cm-1": "29 52 65 111 159 168 184 232 300 374 519 828", "structure_Å": "F1 0.00 0.00 3.16; Si2 1.27 -0.43 2.27; Cl3 2.52 1.37 2.50; Cl4 2.27 -1.79 3.47; Ru(s) 1.01 -0.77 -0.04; Ru(s) 2.70 1.60 -0.06"}, "run_times": ["a search for a fragment's poses with the learned potential PET-MAD (68 atoms): 199 s on 16 vCPUs (AMD EPYC).", "relaxations with a learned potential, and not DFT (68 atoms): 11 s on one shared H100.", "rev-vdW-DF2 relaxation of a slab, 6 runs (64 to 68 atoms): 22 to 97 s each on 16 vCPUs (AMD EPYC, Intel Xeon).", "rev-vdW-DF2 single point on a slab, with a search for lower electronic states, 3 runs (64 to 68 atoms): 13 to 470 s each on 16 vCPUs (AMD EPYC, Intel Xeon).", "r²SCAN+rVV10 single point on a slab, with a search for lower electronic states, 2 runs (64 to 68 atoms): 57 to 65 s each on 16 vCPUs (AMD EPYC).", "optB88-vdW single point on a slab, with a search for lower electronic states, 2 runs (64 to 68 atoms): 25 to 32 s each on 16 vCPUs (AMD EPYC, Intel Xeon).", "RPBE single point on a slab, with a search for lower electronic states, 2 runs (64 to 68 atoms): 15 to 28 s each on 16 vCPUs (AMD EPYC, Intel Xeon).", "rev-vdW-DF2 force constants of an adsorbate by finite differences in the DFT code (68 atoms): 198 s on 16 vCPUs (AMD EPYC)."]}